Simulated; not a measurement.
{"case": "Ga in place of Ge or Si at the interface of Si₀.₅Ge₀.₅ on Si(111)", "method": "The results below are calculated by density functional theory, and not measured. Each follows the name of its functional. The learned potential PET-MAD relaxed 263 starting structures. From its lowest and displacements of the best, r²SCAN in our DFT code (PAW, 500 eV, Gaussian smearing of 0.1 eV) relaxed 29 to 0.02 eV/Å on a shifted 3×3 k-mesh, and gave the listed sites' values on 9×9. The cell keeps the clean superlattice's size. HSE06, also in our DFT code, ran on the whole cell at r²SCAN's structures. Its value is its difference from r²SCAN on 3×3, added to r²SCAN's. Taking that on 2×2 instead moves the energies and shifts that are given by up to 0.02 eV. Band edges are the bulk crystal's in the same functional, placed in the cell by the potential at its atoms. For the lower density, only each region's lowest site, and any undistorted rival of a distorted one, were relaxed again by r²SCAN in a wider cell, with spin where they had it and values on 4×4. The meshes leave a change of under about 0.03 eV between the densities unresolved. A site has spin only where a moment is given. Nothing has spin–orbit coupling.", "check_against_measurements": "Eight partition energies, of B, P and As between Si or Ge and SiGe and of Be and Zn at junctions on GaAs and InP, were compared with values worked out from measured concentrations, after scaling to the measured alloy where that differed. r²SCAN had the preferred side right in all eight and missed them by 0.05 eV (root mean square), and HSE06 by 0.07 eV, against 0.12 eV for guessing no preference. Arsenic was tested only against Ge, and the values on Si are means over two ordered alloys, of which that with 25% Ge gave P no preference. No measurement tested the segregation energies to the interface itself, the shifts, the offsets, any interstitial, any other dopant or host, or any other sort of junction.", "numerical_checks": "In 13 cases at such junctions, r²SCAN single points in VASP came within 0.02 eV of our DFT code's for one segregation energy each and any shift, and a finer k-mesh moved those by up to 0.02 eV. A longer search found no lower site for that energy. In eight more, with Li, Na, Cu, Br, Tl, Pb, Sc and Cd, r²SCAN in VASP came within 0.03 eV.", "limits": "This is one ordered interface at 0 K, with one dopant atom in each cell. It has no steps, dislocations, vacancies, clusters or second phases, which can dominate a real sample, and nothing tests whether so much of the dopant would dissolve.", "interface": "Calculated figures here are r²SCAN's, unless another method is named. The cell is a coherent (111) superlattice of 28 Å of Si and 29 Å of Si₀.₅Ge₀.₅, in the diamond structure, at r²SCAN's lattice constant of Si (a = 5.444 Å). The Si₀.₅Ge₀.₅ is compressed by 1.9% in the plane. The Si₀.₅Ge₀.₅ is an ordered stand-in for the random alloy, in which every atom has two Ge and two Si neighbours. The interfaces lie between bilayers. The atoms and the period were relaxed in r²SCAN from the ideal lattice's sites. No intermixed or stepped interface was tried, and there are no dislocations.", "definitions": "The segregation energy is that of the cell with Ga on the lowest site found at the interface, less that with it on the lowest found in one side's interior, both in place of Ge or Si. It is negative where the dopant prefers the interface, which reaches from about 4.5 Å under the boundary to 3.2 Å over it. The boundary is the height at which Si, below, meets Si₀.₅Ge₀.₅. The energies in sites count from that lowest site at the interface. Every cell is neutral and has one dopant, so in an interior too the dopants form a sheet. Its carriers can pass to the other side, 1 to 2 nm away, so that reference isn't a bulk crystal's at a set Fermi level. The shift is the rise that the dopant gives to the bands of Si₀.₅Ge₀.₅ against those of Si, from the electrostatic potential at each side's deep atoms, followed along its slope to the boundary. Only one of the cell's two interfaces is doped. An offset is the edge of Si₀.₅Ge₀.₅ less that of Si. Ga was also tried as an interstitial, with DFT only where the potential put that near the lowest. Sites that replace different atoms are compared at the chemical potentials that the crystals Si and SiGe set.", "warnings": ["The alloy is one ordered arrangement. In r²SCAN two such alloys on Si departed from a steady trend with Ge by about 0.1 eV in the conduction offset and 0.06 eV in donors' energies, so smaller values needn't have a random alloy's sign."], "dopant_density_in_1e14_per_cm2": 1.95, "segregation_energy_eV": {"from the interior of Si": {"r2SCAN": -0.26, "HSE06": -0.31}, "from the interior of Si₀.₅Ge₀.₅": {"r2SCAN": 0.05, "HSE06": 0.03}}, "band_offset_shift_eV": {"r2SCAN": null, "HSE06": null}, "lowest_site_at_the_interface": {"relaxed_in": "r2SCAN", "place": "the second atomic layer of Si₀.₅Ge₀.₅", "sort": "in place of Si", "height_over_the_boundary_A": 2.1, "neighbours": "2 Si at 2.36 to 2.37 Å and 2 Ge at 2.42 Å", "replaces_atom": 77}, "partition_energy_eV": {"inside Si₀.₅Ge₀.₅ less inside Si": {"r2SCAN": -0.3, "HSE06": -0.35}}, "band_offsets_eV": {"r2SCAN": {"clean": {"valence": 0.41, "conduction": 0.07}}, "HSE06": {"clean": {"valence": 0.45, "conduction": 0.04}}}, "at_a_lower_density_in_r2SCAN": {"dopant_density_in_1e14_per_cm2": 0.65, "segregation_energy_eV": {"from the interior of Si": -0.22, "from the interior of Si₀.₅Ge₀.₅": 0.07}, "band_offset_shift_eV": null, "neighbours_at_the_interface": "2 Si at 2.37 Å and 2 Ge at 2.39 Å"}, "sites": [{"relaxed_in": "r2SCAN", "place": "the interior of Si", "sort": "in place of Si", "height_over_the_boundary_A": -14.6, "neighbours": "4 Si at 2.37 to 2.39 Å", "replaces_atom": 33, "counts_as_the_interface": false, "energy_eV": {"r2SCAN": 0.26, "HSE06": 0.31}}, {"relaxed_in": "r2SCAN", "place": "the sixth atomic layer of Si", "sort": "in place of Si", "height_over_the_boundary_A": -8.3, "neighbours": "4 Si at 2.37 to 2.39 Å", "replaces_atom": 49, "counts_as_the_interface": false, "energy_eV": {"r2SCAN": 0.25}}, {"relaxed_in": "r2SCAN", "place": "the third atomic layer of Si", "sort": "in place of Si", "height_over_the_boundary_A": -4.3, "neighbours": "4 Si at 2.37 to 2.39 Å", "replaces_atom": 62, "counts_as_the_interface": true, "energy_eV": {"r2SCAN": 0.23}, "band_offset_shift_eV": {"r2SCAN": null}}, {"relaxed_in": "r2SCAN", "place": "the first atomic layer of Si", "sort": "in place of Si", "height_over_the_boundary_A": -1.2, "neighbours": "3 Si at 2.36 to 2.38 Å and 1 Ge at 2.41 Å", "replaces_atom": 71, "counts_as_the_interface": true, "energy_eV": {"r2SCAN": 0.13}, "band_offset_shift_eV": {"r2SCAN": null}}, {"relaxed_in": "r2SCAN", "place": "the first atomic layer of Si₀.₅Ge₀.₅", "sort": "in place of Si", "height_over_the_boundary_A": 1.1, "neighbours": "2 Si at 2.36 to 2.37 Å and 2 Ge at 2.41 Å", "replaces_atom": 73, "counts_as_the_interface": true, "energy_eV": {"r2SCAN": 0.02}, "band_offset_shift_eV": {"r2SCAN": null}}, {"relaxed_in": "r2SCAN", "place": "the second atomic layer of Si₀.₅Ge₀.₅", "sort": "in place of Si", "height_over_the_boundary_A": 2.0, "neighbours": "2 Si at 2.36 to 2.37 Å and 2 Ge at 2.40 to 2.41 Å", "replaces_atom": 78, "counts_as_the_interface": true, "energy_eV": {"r2SCAN": 0.02, "HSE06": 0.04}, "band_offset_shift_eV": {"r2SCAN": null, "HSE06": null}}, {"relaxed_in": "r2SCAN", "place": "the second atomic layer of Si₀.₅Ge₀.₅", "sort": "in place of Ge", "height_over_the_boundary_A": 2.1, "neighbours": "2 Si at 2.36 to 2.37 Å and 2 Ge at 2.41 Å", "replaces_atom": 79, "counts_as_the_interface": true, "energy_eV": {"r2SCAN": 0.03}, "band_offset_shift_eV": {"r2SCAN": null}}, {"relaxed_in": "r2SCAN", "place": "the second atomic layer of Si₀.₅Ge₀.₅", "sort": "in place of Si", "height_over_the_boundary_A": 2.1, "neighbours": "2 Si at 2.36 to 2.37 Å and 2 Ge at 2.42 Å", "replaces_atom": 77, "counts_as_the_interface": true, "energy_eV": {"r2SCAN": 0.0, "HSE06": 0.0}, "band_offset_shift_eV": {"r2SCAN": null, "HSE06": null}}, {"relaxed_in": "r2SCAN", "place": "the interior of Si₀.₅Ge₀.₅", "sort": "in place of Si", "height_over_the_boundary_A": 14.0, "neighbours": "2 Si at 2.36 to 2.37 Å and 2 Ge at 2.40 Å", "replaces_atom": 105, "counts_as_the_interface": false, "energy_eV": {"r2SCAN": -0.05, "HSE06": -0.03}}, {"relaxed_in": "r2SCAN", "place": "the interior of Si₀.₅Ge₀.₅", "sort": "in place of Ge", "height_over_the_boundary_A": 14.0, "neighbours": "2 Si at 2.37 Å and 2 Ge at 2.39 to 2.40 Å", "replaces_atom": 106, "counts_as_the_interface": false, "energy_eV": {"r2SCAN": -0.02}}], "change_in_an_electrons_potential_energy": {"about": "In r²SCAN, with the dopant on that lowest site: the median over the other atoms in slices of 4 Å, against the deep atoms of Si.", "height_over_the_boundary_A": [-27, -22, -17, -14, -10, -6, -2, 2, 6, 10, 15, 18, 22, 26], "eV": [-0.1, -0.06, -0.03, 0.0, 0.03, 0.08, 0.12, 0.12, 0.05, -0.07, -0.11, -0.14, -0.14, -0.12]}, "why_null": ["For r²SCAN's shift, HSE06's shift, the lower density's shift and a shift in sites: the doped cell has a partly filled band or bent bands, so that the shift depends on where it's read."], "structures": {"about": "Cartesian positions in Å, both relaxed in r²SCAN. The doped one has the lowest site at the interface, and began from PET-MAD's relaxed structure. Atoms count from 1.", "cell": [[7.6995, 0.0, 0.0], [-3.8497, 6.668, 0.0], [0.0, 0.0, 57.3353]], "boundary_z": 27.82, "clean": ["Si 3.849 0.006 0.681", "Si -1.934 3.334 0.719", "Si 1.935 3.334 0.684", "Si 0.000 -0.005 0.722", "Si 0.005 2.226 1.476", "Si -1.918 5.559 1.490", "Si 1.918 5.554 1.479", "Si 3.846 2.219 1.494", "Si 0.002 2.225 3.837", "Si -1.921 5.558 3.847", "Si 1.920 5.555 3.838", "Si 3.847 2.220 3.849", "Si 1.923 1.111 4.634", "Si 5.777 1.110 4.624", "Si 3.849 4.446 4.624", "Si 0.001 4.444 4.634", "Si 1.923 1.111 6.990", "Si 5.776 1.111 6.983", "Si 3.849 4.446 6.983", "Si 0.000 4.444 6.989", "Si 3.850 0.000 7.771", "Si -1.926 3.333 7.771", "Si 1.926 3.334 7.774", "Si -0.001 -0.001 7.773", "Si 3.849 0.000 10.129", "Si -1.926 3.333 10.129", "Si 1.925 3.334 10.131", "Si -0.001 -0.001 10.130", "Si -0.001 2.222 10.915", "Si -1.925 5.556 10.915", "Si 1.924 5.556 10.916", "Si 3.849 2.222 10.916", "Si -0.001 2.222 13.273", "Si -1.926 5.556 13.273", "Si 1.924 5.556 13.273", "Si 3.849 2.222 13.273", "Si 1.924 1.111 14.059", "Si 5.774 1.111 14.059", "Si 3.849 4.445 14.059", "Si -0.001 4.445 14.059", "Si 1.924 1.111 16.417", "Si 5.773 1.111 16.415", "Si 3.848 4.445 16.417", "Si -0.001 4.445 16.416", "Si 3.849 -0.001 17.203", "Si -1.925 3.333 17.201", "Si 1.923 3.334 17.203", "Si -0.002 0.000 17.202", "Si 3.849 -0.001 19.561", "Si -1.926 3.333 19.558", "Si 1.922 3.334 19.561", "Si -0.003 0.000 19.558", "Si -0.002 2.221 20.348", "Si -1.928 5.556 20.342", "Si 1.925 5.556 20.349", "Si 3.849 2.223 20.343", "Si -0.003 2.221 22.707", "Si -1.929 5.556 22.698", "Si 1.925 5.557 22.708", "Si 3.849 2.224 22.698", "Si 1.928 1.109 23.485", "Si 5.769 1.112 23.493", "Si 3.851 4.442 23.494", "Si -0.004 4.447 23.483", "Si 1.929 1.109 25.842", "Si 5.766 1.114 25.853", "Si 3.852 4.442 25.856", "Si -0.006 4.449 25.838", "Si 3.848 -0.005 26.650", "Si -1.917 3.334 26.647", "Si 1.914 3.334 26.613", "Si -0.001 0.005 26.610", "Si 3.831 -0.016 29.013", "Si -1.897 3.345 29.009", "Ge 1.891 3.325 29.007", "Ge 0.019 0.018 29.002", "Si -0.025 2.229 29.863", "Si -1.913 5.544 29.814", "Ge 1.910 5.573 29.867", "Ge 3.872 2.216 29.812", "Si -0.023 2.210 32.226", "Ge -1.953 5.546 32.211", "Si 1.948 5.569 32.261", "Ge 3.871 2.238 32.247", "Ge 1.904 1.124 33.081", "Si 5.791 1.102 33.052", "Si 3.832 4.455 33.085", "Ge 0.017 4.436 33.043", "Si 1.944 1.122 35.480", "Ge 5.750 1.103 35.447", "Si 3.831 4.435 35.451", "Ge 0.018 4.459 35.477", "Si 3.830 0.011 36.308", "Ge -1.947 3.348 36.316", "Si 1.943 3.324 36.272", "Ge 0.019 -0.010 36.275", "Si 3.829 -0.010 38.675", "Si -1.906 3.345 38.712", "Ge 1.901 3.325 38.669", "Ge 0.019 0.013 38.708", "Si -0.018 2.234 39.535", "Si -1.905 5.547 39.502", "Ge 1.901 5.570 39.541", "Ge 3.868 2.212 39.504", "Si -0.020 2.213 41.903", "Ge -1.947 5.548 41.898", "Si 1.943 5.567 41.938", "Ge 3.868 2.235 41.936", "Ge 1.901 1.125 42.769", "Si 5.795 1.101 42.729", "Si 3.832 4.457 42.762", "Ge 0.018 4.434 42.732", "Si 1.943 1.122 45.165", "Ge 5.753 1.102 45.126", "Si 3.831 4.436 45.129", "Ge 0.019 4.457 45.165", "Si 3.831 0.012 45.989", "Ge -1.949 3.347 45.998", "Si 1.946 3.323 45.955", "Ge 0.019 -0.012 45.961", "Si 3.830 -0.009 48.356", "Si -1.907 3.344 48.395", "Ge 1.905 3.324 48.351", "Ge 0.020 0.011 48.393", "Si -0.016 2.235 49.214", "Si -1.903 5.546 49.187", "Ge 1.900 5.569 49.220", "Ge 3.868 2.210 49.191", "Si -0.018 2.214 51.580", "Ge -1.943 5.547 51.586", "Si 1.942 5.566 51.615", "Ge 3.868 2.233 51.625", "Ge 1.897 1.125 52.456", "Si 5.800 1.098 52.406", "Si 3.830 4.459 52.439", "Ge 0.023 4.431 52.422", "Si 1.938 1.123 54.853", "Ge 5.762 1.098 54.800", "Si 3.825 4.440 54.803", "Ge 0.024 4.452 54.857", "Si 3.834 0.016 55.653", "Ge -1.958 3.345 55.661", "Si 1.955 3.322 55.658", "Ge 0.020 -0.018 55.666"], "doped": ["Si 3.813 0.000 0.701", "Si -1.970 3.328 0.739", "Si 1.899 3.328 0.705", "Si -0.036 -0.011 0.743", "Si -0.031 2.220 1.495", "Si -1.954 5.553 1.509", "Si 1.883 5.549 1.498", "Si 3.810 2.213 1.513", "Si -0.032 2.219 3.854", "Si -1.955 5.552 3.864", "Si 1.886 5.549 3.855", "Si 3.813 2.214 3.866", "Si 1.889 1.105 4.649", "Si 5.743 1.104 4.639", "Si 3.815 4.440 4.639", "Si -0.033 4.437 4.649", "Si 1.891 1.104 7.003", "Si 5.743 1.103 6.996", "Si 3.817 4.439 6.996", "Si -0.032 4.437 7.002", "Si 3.819 -0.007 7.783", "Si -1.958 3.326 7.782", "Si 1.894 3.327 7.785", "Si -0.033 -0.008 7.784", "Si 3.819 -0.008 10.139", "Si -1.957 3.326 10.137", "Si 1.895 3.326 10.140", "Si -0.031 -0.009 10.139", "Si -0.030 2.214 10.921", "Si -1.955 5.548 10.922", "Si 1.895 5.548 10.924", "Si 3.820 2.214 10.924", "Si -0.030 2.214 13.276", "Si -1.955 5.548 13.278", "Si 1.895 5.548 13.279", "Si 3.820 2.214 13.279", "Si 1.895 1.102 14.062", "Si 5.746 1.102 14.061", "Si 3.821 4.436 14.064", "Si -0.029 4.435 14.061", "Si 1.896 1.103 16.418", "Si 5.747 1.102 16.416", "Si 3.821 4.436 16.420", "Si -0.028 4.435 16.416", "Si 3.823 -0.010 17.197", "Si -1.951 3.324 17.201", "Si 1.896 3.324 17.204", "Si -0.028 -0.009 17.202", "Si 3.823 -0.010 19.551", "Si -1.950 3.323 19.557", "Si 1.896 3.324 19.561", "Si -0.028 -0.008 19.558", "Si -0.027 2.212 20.349", "Si -1.950 5.548 20.334", "Si 1.897 5.549 20.342", "Si 3.824 2.210 20.335", "Si -0.027 2.212 22.709", "Si -1.950 5.549 22.687", "Si 1.898 5.550 22.699", "Si 3.825 2.210 22.688", "Si 1.905 1.100 23.481", "Si 5.744 1.103 23.494", "Si 3.827 4.433 23.464", "Si -0.028 4.440 23.482", "Si 1.905 1.101 25.838", "Si 5.742 1.107 25.855", "Si 3.830 4.432 25.813", "Si -0.031 4.440 25.838", "Si 3.823 -0.014 26.654", "Si -1.954 3.334 26.638", "Si 1.902 3.333 26.603", "Si -0.026 -0.018 26.600", "Si 3.798 -0.020 29.021", "Si -1.943 3.354 28.987", "Ge 1.855 3.304 28.984", "Ge 0.004 0.016 28.979", "Ga -0.095 2.234 29.930", "Si -1.959 5.532 29.813", "Ge 1.886 5.564 29.872", "Ge 3.839 2.228 29.809", "Si -0.065 2.202 32.299", "Ge -1.990 5.543 32.219", "Si 1.906 5.568 32.275", "Ge 3.831 2.231 32.253", "Ge 1.868 1.117 33.121", "Si 5.744 1.098 33.098", "Si 3.791 4.451 33.099", "Ge -0.026 4.434 33.084", "Si 1.912 1.114 35.516", "Ge 5.690 1.091 35.487", "Si 3.788 4.431 35.469", "Ge -0.025 4.470 35.513", "Si 3.781 0.008 36.375", "Ge -1.991 3.345 36.342", "Si 1.898 3.322 36.297", "Ge -0.027 -0.012 36.298", "Si 3.785 -0.013 38.730", "Si -1.950 3.343 38.738", "Ge 1.860 3.322 38.695", "Ge -0.024 0.009 38.731", "Si -0.063 2.232 39.563", "Si -1.955 5.542 39.541", "Ge 1.861 5.565 39.577", "Ge 3.823 2.214 39.540", "Si -0.062 2.210 41.930", "Ge -1.993 5.542 41.934", "Si 1.903 5.563 41.971", "Ge 3.826 2.235 41.969", "Ge 1.857 1.122 42.800", "Si 5.751 1.099 42.761", "Si 3.787 4.455 42.803", "Ge -0.025 4.431 42.763", "Si 1.901 1.119 45.195", "Ge 5.712 1.099 45.156", "Si 3.789 4.433 45.166", "Ge -0.022 4.453 45.194", "Si 3.789 0.009 46.019", "Ge -1.990 3.344 46.030", "Si 1.902 3.320 45.988", "Ge -0.023 -0.014 45.993", "Si 3.789 -0.013 48.385", "Si -1.947 3.341 48.425", "Ge 1.863 3.319 48.382", "Ge -0.020 0.008 48.423", "Si -0.058 2.231 49.245", "Si -1.944 5.542 49.217", "Ge 1.859 5.565 49.249", "Ge 3.827 2.207 49.220", "Si -0.057 2.210 51.608", "Ge -1.982 5.542 51.613", "Si 1.902 5.562 51.642", "Ge 3.829 2.228 51.652", "Ge 1.858 1.121 52.482", "Si 5.761 1.094 52.433", "Si 3.790 4.455 52.465", "Ge -0.016 4.427 52.449", "Si 1.900 1.118 54.877", "Ge 5.724 1.093 54.825", "Si 3.787 4.436 54.826", "Ge -0.014 4.447 54.881", "Si 3.796 0.012 55.676", "Ge -1.996 3.341 55.683", "Si 1.918 3.317 55.681", "Ge -0.017 -0.022 55.689"]}, "run_times": ["r²SCAN relaxation in our DFT code, 30 runs (144 atoms): 92 to 241 s each on 16 vCPUs (AMD EPYC).", "search of the dopant's sites with the learned potential PET-MAD (144 atoms): 436 s on 16 vCPUs (AMD EPYC).", "r²SCAN single point in our DFT code, 22 runs (2 to 144 atoms): 4 to 262 s each on 16 vCPUs (AMD EPYC).", "r²SCAN single point in our DFT code, 11 runs (144 atoms): 152 to 430 s each on 32 vCPUs (AMD EPYC).", "HSE06 single point in our DFT code, 5 runs (144 atoms): 118 to 143 s each on 32 vCPUs (AMD EPYC).", "HSE06 single point in our DFT code, 5 runs (144 atoms): 98 to 126 s each on 16 vCPUs (AMD EPYC).", "r²SCAN relaxation in our DFT code, 4 runs (432 atoms): 217 to 386 s each on 32 vCPUs (AMD EPYC).", "r²SCAN single point in our DFT code, 4 runs (432 atoms): 240 to 1,124 s each on 60 vCPUs (AMD EPYC, Intel Xeon).", "r²SCAN band edges of a bulk crystal in our DFT code, 4 runs (2 to 8 atoms): 4 to 33 s each on 16 vCPUs (AMD EPYC).", "HSE06 band edges of a bulk crystal in our DFT code, 2 runs (2 to 8 atoms): 6 to 48 s each on 16 vCPUs (AMD EPYC)."]}